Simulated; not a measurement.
{"material": "amorphous Al₀.₆Ga₀.₄O₁.₂₉N₀.₁₄ on 4H-SiC", "family": "amorphous insulators on GaN and silicon carbide", "design": {"channel": "4H-SiC", "host": "Al", "guest": "Ga", "share": 0.4, "nitrogen": 0.1}, "what": "one cell of amorphous Al₀.₆Ga₀.₄O₁.₂₉N₀.₁₄", "formula": "Al31Ga21N8O66", "method": "Quenched from the melt with the learned potential PET-MAD, which also gave the vibrations, and relaxed with its cell in r²SCAN (our DFT code). The gap with vibrations is from one snapshot, so its difference from the gap at rest is noisy. A gap is at Γ. It passes over one filled level for every 20 anions, and up to as many empty ones that are spread over fewer than ten atoms. The optical permittivity is from r²SCAN in VASP.", "check_against_measurements": {"summary": "Barriers for holes were compared with 18 photoemission values from three groups, mostly of simple oxides on GaN. A change of insulator within one group's values was 0.63 eV off, against 1.03 eV for predicting no change, but among the metal oxides alone it was hardly better than predicting no change. Barriers for electrons failed the same check (1.6 eV off, no better than no change), and oxynitrides, the interface's own dipole and the other properties are unchecked.", "properties": {"barrier for holes": {"bar": "missed, with an error in a change of 0.63 eV, where 0.5 was allowed and predicting no change gives 1.03", "least_change_taken_as_resolved": "0.65 eV"}}, "failed": {"barrier for electrons": "an error in a change of 1.63 eV, against a bar of 0.50 and 1.60 for predicting no change"}}, "known_limit": "Against 12 measured cases on GaN and SiC, ten of this method's conduction edges were within about 0.8 eV, as often high as low. MgO's was about 3 eV too low, and that of an oxide of Al and Ti 1.5 eV too high. So a change in the barrier for electrons between insulators was no better than predicting none.", "caveats": ["By our own rule, a cell is partly crystallised if its cations' strongest Bragg peak is over half a perfect crystal's. Glassy ones have 0.15 to 0.4 of it, and some lie between.", "The hybrid's gaps of these glasses can miss those of real films by about 2 eV either way. Silica's is 9.9 eV against a measured 8.9 (Afanas'ev and Stesmans, 2000), and MgO's barriers on GaN are 2.3 eV for holes and 0.1 for electrons, against a measured 1.2 and 2.8 (Supardan and colleagues, 2019)."], "quench_ps": 13.8, "partly_crystallised": false, "density_g_cm3": 3.572, "optical_permittivity_zz": 3.015, "gap_ev": {"r2scan": 2.837, "hse06": 3.791, "dielectric_dependent_pbe0": 5.267, "dielectric_dependent_pbe0_with_vibrations": 5.063}, "cations": {"Al": {"anions_around": 4.29, "median_bond_angstrom": 1.792}, "Ga": {"anions_around": 4.095, "median_bond_angstrom": 1.88}}, "largest_force_left_ev_angstrom": 0.039, "structure_from_learned_potential": {"lattice_angstrom": [[11.718, 0.0, 0.0], [0.0, 11.718, 0.0], [0.0, 0.0, 11.718]], "sites_fractional": [["Al", 0.1682, 0.8488, 0.1631], ["Al", 0.7902, 0.5106, 0.0755], ["O", 0.2134, 0.2556, 0.9914], ["O", 0.5661, 0.6977, 0.5319], ["Ga", 0.4651, 0.3003, 0.7276], ["Al", 0.1549, 0.0116, 0.7344], ["O", 0.6284, 0.8666, 0.7171], ["Al", 0.802, 0.9121, 0.3632], ["Ga", 0.9494, 0.2293, 0.4053], ["O", 0.06, 0.1068, 0.3795], ["O", 0.0864, 0.7729, 0.0578], ["N", 0.6824, 0.7571, 0.9229], ["Ga", 0.5154, 0.7815, 0.6553], ["O", 0.2214, 0.2512, 0.4425], ["Al", 0.978, 0.6884, 0.9941], ["O", 0.0415, 0.9078, 0.6757], ["Al", 0.1164, 0.1651, 0.9028], ["O", 0.2555, 0.1583, 0.232], ["Al", 0.3061, 0.8295, 0.3403], ["O", 0.2438, 0.8834, 0.7009], ["O", 0.2552, 0.8457, 0.4815], ["O", 0.8608, 0.7669, 0.3225], ["Ga", 0.7445, 0.1444, 0.2611], ["O", 0.7609, 0.528, 0.2264], ["N", 0.8444, 0.9697, 0.4986], ["O", 0.5511, 0.5582, 0.8256], ["O", 0.4351, 0.943, 0.8733], ["Ga", 0.3581, 0.4381, 0.5016], ["Al", 0.1306, 0.1541, 0.5074], ["Ga", 0.3321, 0.98, 0.5409], ["O", 0.2201, 0.7222, 0.8688], ["Ga", 0.137, 0.388, 0.3926], ["O", 0.3886, 0.0978, 0.0145], ["O", 0.0462, 0.125, 0.7667], ["O", 0.2423, 0.5219, 0.7691], ["Al", 0.3082, 0.1926, 0.095], ["Al", 0.4794, 0.6588, 0.4137], ["O", 0.281, 0.8929, 0.0618], ["O", 0.0303, 0.5596, 0.9283], ["Al", 0.9622, 0.2294, 0.7034], ["O", 0.9853, 0.5264, 0.6923], ["N", 0.3975, 0.0648, 0.4219], ["Al", 0.273, 0.7411, 0.7312], ["Al", 0.4238, 0.9418, 0.0235], ["Al", 0.7521, 0.8079, 0.7925], ["O", 0.0044, 0.7916, 0.5079], ["O", 0.8015, 0.1945, 0.4083], ["Al", 0.8, 0.6774, 0.2193], ["O", 0.4589, 0.704, 0.0217], ["Al", 0.3404, 0.1971, 0.3653], ["O", 0.8723, 0.6445, 0.0901], ["Ga", 0.9144, 0.045, 0.1125], ["O", 0.0134, 0.2318, 0.5593], ["O", 0.1927, 0.4508, 0.5282], ["N", 0.2689, 0.5251, 0.0341], ["O", 0.6424, 0.5414, 0.0519], ["Ga", 0.2096, 0.606, 0.3249], ["O", 0.4555, 0.9266, 0.6196], ["Al", 0.5777, 0.6445, 0.9532], ["O", 0.6469, 0.9189, 0.3668], ["Al", 0.7783, 0.0418, 0.8762], ["O", 0.9808, 0.3282, 0.8141], ["O", 0.8449, 0.607, 0.4933], ["O", 0.5984, 0.1489, 0.2986], ["Al", 0.607, 0.5671, 0.2081], ["Al", 0.8829, 0.2563, 0.0062], ["O", 0.4521, 0.7895, 0.3405], ["Ga", 0.6862, 0.5927, 0.4909], ["Al", 0.9383, 0.4664, 0.8471], ["O", 0.6254, 0.3338, 0.7685], ["O", 0.6555, 0.7203, 0.2081], ["Ga", 0.5684, 0.8521, 0.2476], ["O", 0.6507, 0.0822, 0.8017], ["O", 0.0017, 0.3521, 0.3363], ["O", 0.2302, 0.4544, 0.2805], ["O", 0.3501, 0.5863, 0.4297], ["N", 0.55, 0.9287, 0.1129], ["O", 0.4542, 0.5389, 0.2047], ["O", 0.0586, 0.9866, 0.158], ["O", 0.7989, 0.1936, 0.8975], ["O", 0.8282, 0.0041, 0.2464], ["O", 0.2017, 0.0601, 0.5925], ["Ga", 0.1355, 0.536, 0.647], ["Al", 0.8481, 0.5872, 0.6565], ["O", 0.2402, 0.1039, 0.8282], ["Ga", 0.187, 0.5714, 0.9117], ["Ga", 0.5566, 0.0554, 0.4167], ["Ga", 0.8919, 0.8753, 0.6115], ["O", 0.4042, 0.3396, 0.368], ["O", 0.3827, 0.321, 0.1232], ["O", 0.8152, 0.203, 0.6654], ["Ga", 0.3198, 0.3854, 0.9854], ["Ga", 0.1866, 0.8467, 0.9478], ["O", 0.0645, 0.6017, 0.3744], ["O", 0.2194, 0.9338, 0.2801], ["O", 0.4068, 0.6804, 0.7132], ["O", 0.5925, 0.567, 0.3674], ["O", 0.4546, 0.1443, 0.7407], ["O", 0.8357, 0.1951, 0.1406], ["O", 0.7084, 0.5161, 0.6233], ["O", 0.8216, 0.736, 0.6754], ["O", 0.1018, 0.9587, 0.8881], ["Al", 0.4067, 0.5202, 0.7588], ["Al", 0.141, 0.0592, 0.2628], ["O", 0.7994, 0.9789, 0.0124], ["N", 0.835, 0.9455, 0.7718], ["Ga", 0.7753, 0.102, 0.5436], ["N", 0.4395, 0.4263, 0.6334], ["Al", 0.663, 0.4803, 0.7613], ["O", 0.8025, 0.5216, 0.8075], ["Al", 0.5618, 0.0126, 0.6958], ["Al", 0.134, 0.8228, 0.5791], ["Ga", 0.3529, 0.6384, 0.1118], ["Al", 0.7128, 0.2175, 0.7761], ["N", 0.2569, 0.7221, 0.2275], ["O", 0.8665, 0.4066, 0.001], ["O", 0.9284, 0.7611, 0.8793], ["O", 0.4022, 0.3833, 0.8534], ["O", 0.6192, 0.0854, 0.5655], ["Al", 0.3731, 0.416, 0.2401], ["O", 0.1726, 0.6871, 0.6322], ["Ga", 0.972, 0.8975, 0.8281], ["O", 0.9996, 0.1575, 0.0038], ["Al", 0.3822, 0.0814, 0.8593], ["Al", 0.9529, 0.6848, 0.422], ["Ga", 0.6657, 0.8715, 0.024]]}, "structure_after_r2scan": {"lattice_angstrom": [[11.785, -0.122, 0.2], [-0.122, 11.629, -0.276], [0.2, -0.276, 11.778]], "sites_fractional": [["Al", 0.1958, 0.8135, 0.1653], ["Al", 0.7841, 0.5197, 0.0642], ["O", 0.2075, 0.243, 0.0014], ["O", 0.5655, 0.6948, 0.5346], ["Ga", 0.4616, 0.2959, 0.7252], ["Al", 0.1597, 0.0177, 0.7321], ["O", 0.6256, 0.8697, 0.71], ["Al", 0.8051, 0.9181, 0.362], ["Ga", 0.9558, 0.2163, 0.4114], ["O", 0.0657, 0.095, 0.3835], ["O", 0.0861, 0.7585, 0.0853], ["N", 0.6834, 0.7617, 0.9172], ["Ga", 0.5084, 0.7811, 0.6578], ["O", 0.2299, 0.2432, 0.444], ["Al", 0.9827, 0.6889, 0.0008], ["O", 0.0425, 0.9127, 0.6812], ["Al", 0.1143, 0.1484, 0.9117], ["O", 0.2631, 0.1456, 0.2338], ["Al", 0.312, 0.8363, 0.3436], ["O", 0.2422, 0.886, 0.7035], ["O", 0.2539, 0.844, 0.4826], ["O", 0.8643, 0.7711, 0.3211], ["Ga", 0.7453, 0.1534, 0.2695], ["O", 0.7584, 0.5342, 0.2152], ["N", 0.8448, 0.9673, 0.5028], ["O", 0.5474, 0.5581, 0.8186], ["O", 0.4367, 0.9354, 0.8663], ["Ga", 0.3612, 0.4337, 0.5011], ["Al", 0.1356, 0.1476, 0.5079], ["Ga", 0.336, 0.9777, 0.5429], ["O", 0.2191, 0.728, 0.8788], ["Ga", 0.1473, 0.3733, 0.3917], ["O", 0.3842, 0.088, 0.0117], ["O", 0.0497, 0.1272, 0.7688], ["O", 0.2384, 0.5203, 0.7664], ["Al", 0.3056, 0.185, 0.0956], ["Al", 0.4819, 0.6615, 0.4149], ["O", 0.2748, 0.8808, 0.0546], ["O", 0.0268, 0.5629, 0.9225], ["Al", 0.9656, 0.2258, 0.7055], ["O", 0.9815, 0.5311, 0.6856], ["N", 0.3993, 0.0516, 0.4156], ["Al", 0.2691, 0.7458, 0.7405], ["Al", 0.4177, 0.9299, 0.0167], ["Al", 0.7395, 0.8167, 0.7847], ["O", 0.0072, 0.791, 0.5128], ["O", 0.8049, 0.1946, 0.4179], ["Al", 0.7978, 0.6851, 0.2164], ["O", 0.4583, 0.6994, 0.0169], ["Al", 0.3476, 0.1863, 0.3615], ["O", 0.8615, 0.6574, 0.0796], ["Ga", 0.9121, 0.063, 0.1131], ["O", 0.0184, 0.225, 0.5622], ["O", 0.195, 0.4505, 0.5247], ["N", 0.2619, 0.5213, 0.0298], ["O", 0.6395, 0.5463, 0.0437], ["Ga", 0.2192, 0.5997, 0.3315], ["O", 0.4552, 0.9246, 0.6176], ["Al", 0.579, 0.645, 0.9466], ["O", 0.6506, 0.925, 0.3631], ["Al", 0.7685, 0.0502, 0.8834], ["O", 0.977, 0.3367, 0.804], ["O", 0.8441, 0.6124, 0.4876], ["O", 0.5993, 0.1567, 0.3093], ["Al", 0.6069, 0.5701, 0.2032], ["Al", 0.8731, 0.266, 0.0099], ["O", 0.4564, 0.7933, 0.3497], ["Ga", 0.6857, 0.5923, 0.4866], ["Al", 0.9331, 0.4727, 0.8368], ["O", 0.622, 0.3326, 0.7606], ["O", 0.6549, 0.7256, 0.2069], ["Ga", 0.5658, 0.8567, 0.2469], ["O", 0.6481, 0.0835, 0.8023], ["O", 0.0119, 0.3368, 0.3407], ["O", 0.2375, 0.4459, 0.2819], ["O", 0.3559, 0.5813, 0.4318], ["N", 0.5387, 0.9243, 0.1128], ["O", 0.4583, 0.5315, 0.1992], ["O", 0.0538, 0.0167, 0.146], ["O", 0.7846, 0.2037, 0.9049], ["O", 0.8299, 0.0136, 0.2494], ["O", 0.2069, 0.0606, 0.592], ["Ga", 0.1344, 0.5353, 0.6473], ["Al", 0.8475, 0.5888, 0.65], ["O", 0.2456, 0.1082, 0.8241], ["Ga", 0.1861, 0.574, 0.9114], ["Ga", 0.5587, 0.0558, 0.4193], ["Ga", 0.8963, 0.8777, 0.6125], ["O", 0.4091, 0.3327, 0.363], ["O", 0.3807, 0.317, 0.1162], ["O", 0.8182, 0.1985, 0.6725], ["Ga", 0.3091, 0.3766, 0.9849], ["Ga", 0.1495, 0.8482, 0.9579], ["O", 0.0704, 0.6102, 0.3669], ["O", 0.2077, 0.9183, 0.2777], ["O", 0.4007, 0.6801, 0.7166], ["O", 0.5943, 0.5699, 0.3619], ["O", 0.4556, 0.138, 0.7402], ["O", 0.8285, 0.209, 0.1463], ["O", 0.7082, 0.5173, 0.6159], ["O", 0.8274, 0.7384, 0.6829], ["O", 0.0999, 0.9818, 0.9014], ["Al", 0.4012, 0.518, 0.7573], ["Al", 0.1398, 0.0492, 0.2575], ["O", 0.7884, 0.9907, 0.0171], ["N", 0.8326, 0.9487, 0.7807], ["Ga", 0.7751, 0.1016, 0.5477], ["N", 0.4375, 0.4192, 0.6315], ["Al", 0.6598, 0.48, 0.7521], ["O", 0.7973, 0.5232, 0.8008], ["Al", 0.56, 0.0148, 0.6949], ["Al", 0.1356, 0.8203, 0.5847], ["Ga", 0.3597, 0.6244, 0.1083], ["Al", 0.7106, 0.2207, 0.7797], ["N", 0.2796, 0.7099, 0.2344], ["O", 0.8623, 0.4146, 0.9942], ["O", 0.9935, 0.7877, 0.8989], ["O", 0.3932, 0.3807, 0.8502], ["O", 0.6185, 0.0865, 0.5671], ["Al", 0.3798, 0.4079, 0.2397], ["O", 0.1723, 0.6879, 0.6387], ["Ga", 0.9705, 0.9189, 0.8318], ["O", 0.9839, 0.1667, 0.9957], ["Al", 0.3811, 0.0732, 0.8578], ["Al", 0.9556, 0.6891, 0.4163], ["Ga", 0.6634, 0.8771, 0.0245]]}, "run_times": ["r²SCAN and HSE06 on the channel's crystal in our DFT code (8 atoms): 8 s on 16 vCPUs (Intel Xeon).", "melt, quench and vibrations of the glass with PET-MAD, 6 runs (126 atoms): 2,597 to 2,928 s each on 4 vCPUs (AMD EPYC).", "r²SCAN relaxation of the glass in our DFT code, 6 runs (126 atoms): 178 to 878 s each on 16 vCPUs (AMD EPYC, Intel Xeon).", "levels of the glass in our DFT code, once with HSE06 and twice with dielectric-dependent PBE0, 6 runs (126 atoms): 267 to 640 s each on 16 vCPUs (AMD EPYC, Intel Xeon).", "melt and quench of the insulator on the channel with PET-MAD, 10 runs (296 atoms): 1,294 to 2,196 s each on 16 vCPUs (AMD EPYC).", "r²SCAN relaxation of the stack in our DFT code, 10 runs (392 atoms): 162 to 432 s each on 16 vCPUs (AMD EPYC, Intel Xeon)."]}